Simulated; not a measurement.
{"formula": "MnI2", "space_group": "P-3m1", "property": "relaxed structure and ground state", "method": {"name": "MS2", "program": "VASP 6.6.1", "in_general": "The crystal is relaxed with density functional theory in VASP, a plane-wave PAW code, using MS2, a meta-GGA functional, with spin. DFT starts from a learned potential's guess (PET-MAD or PET-OMat) where that lies near the starting structure, and from the starting structure too where the guess goes far. A few collinear magnetic orders are tried wherever a moment survives, and the relaxation keeps the starting symmetry unless such an order lowers it. All this is at 0 K, for perfectly ordered crystals, without zero-point energy, spin–orbit coupling, a Hubbard U or long-range dispersion forces. VASP gives the energies, forces and stresses, and our own optimiser moves the atoms and the cell, with the stress corrected for the finite cutoff. In our tests, runs on one structure settled in states up to 0.17 eV per atom apart, and volumes were up to 8% too small.", "caveats": ["Spin–orbit coupling, which is left out, may narrow this gap. In our tests on 207 iodides, pooled over methods from PBE and r²SCAN to hybrids and G₀W₀, it took 0.2 eV off the gap in the median, and up to 0.5."]}, "caution": "Some of these results are doubtful; see the notes after them.", "structure": {"cell": {"a": 4.12, "c": 7.212}, "sites": [["Mn", "1a", 0, 0, 0], ["I", "2d", "1/3", "2/3", 0.2271]], "relaxed_in": "MS2", "starting_structure": "a calculated one from the Materials Project", "before_relaxation": {"space_group": "P-3m1", "cell": {"a": 4.169, "c": 7.146}, "sites": [["Mn", "1a", 0, 0, 0], ["I", "2d", "1/3", "2/3", 0.2309]]}}, "values": {"volume_Å3_per_atom": 35.34, "density_g_per_cm3": 4.84, "formation_energy_eV_per_atom": -0.586, "band_gap_eV": 2.25, "least_direct_gap_eV": 2.28, "magnetic_order": "antiferromagnetic", "net_spin_moment_μB_per_formula_unit": 0.0, "largest_atomic_spin_moment_μB": 4.5}, "measured": ["Measured at an unlisted temperature: a = 4.160 Å and c = 6.820 Å (Wyckoff, Crystal Structures, volume 1, 1963; COD 9009110). The relaxed volume is 3.7% larger. Only the cell is compared, since that entry's coordinates are uncertain."], "notes_on_the_results": {"notes": ["Relaxed MnI₂: space group P-3m1, 3 atoms in the primitive cell, 35.34 Å³ per atom, 4.84 g/cm³", "Neighbours: Mn has 6 I at 2.89 Å [MnI₆ octahedron]. I has 3 Mn at 2.89 Å.", "The strongest bonds, judged by their lengths, form layers, and the shortest contact between those is I–I at 4.60 Å.", "Formation energy: −0.586 eV per atom, from antiferromagnetic distorted δ-Mn (space group I4/mmm, not its usual form) and solid I₂ (space group Cmce).", "Magnetism: antiferromagnetic, with no net moment. Spins are opposed in 2/3 of the Mn–Mn pairs at 4.12 Å. The spins form (110) layers 2.1 Å apart, two up and two down. The moments within atomic spheres, whose radii are about 0.4 of each atom's shortest bond and so grow with it, are Mn ±4.50 μB.", "This is the lowest state found from six collinear starts. On the structure relaxed from parallel spins, rougher runs with fewer k-points give the states these energies in meV per Mn, by the share of Mn–Mn pairs that are opposed: this order (2/3 at 4.13 Å, 1/3 at 7.15 Å and none at 7.24 Å), −6.3; 2/3 at 4.13 Å, 1/3 at 7.15 Å and all at 7.24 Å, −5.8; 2/3 at 4.13 Å, 2/3 at 7.15 Å and none at 7.24 Å, −4.9; 2/3 at 4.13 Å, 2/3 at 7.15 Å and all at 7.24 Å, −4.3; parallel, 0. With each relaxed and with the full k-points, this state lies 7.4 meV per Mn below parallel spins. In the rougher runs, another order has nearly this one's energy, and a gap in MS2 that is about 0.4 eV narrower. The list leaves out further states, from −0.9 up.", "This order shifts atoms by up to 0.01 Å, which is averaged out in the structure above.", "Band gap (MS2): 2.25 eV, indirect. The least direct gap is 2.28 eV. That is in the zone of the magnetic cell, which is 4 times as large as the crystal's primitive cell and folds its bands. Spin–orbit coupling, which is left out, may narrow this gap. In our tests on 207 iodides, pooled over methods from PBE and r²SCAN to hybrids and G₀W₀, it took 0.2 eV off the gap in the median, and up to 0.5."]}, "run_times": {"this_calculation": ["VASP, MS2 single point, 8 runs (spin-polarised, light settings): from 68 s (3 atoms, 75 k-points) to 3.2 min (6 atoms, 36 k-points) on 4 vCPUs, summing to 18 min.", "VASP, MS2 single point, 2 runs (12 atoms, spin-polarised, light settings): 4.2 min (36 k-points) and 5.2 min (48 k-points) on 16 vCPUs (AMD EPYC).", "The learned potential PET-OMat, finite-difference Hessian to precondition DFT's relaxation, 4 runs: from 9 s (3 atoms) to 10 s (12 atoms) on 4 vCPUs (AMD EPYC), summing to 37 s.", "VASP, MS2 relaxation, 4 runs (spin-polarised): from 4.6 min (3 atoms, 75 k-points, 4 steps) to 16 min (6 atoms, 128 k-points, 3 steps) on 16 vCPUs, summing to 33 min.", "VASP, MS2 relaxation (12 atoms, 64 k-points, spin-polarised, 3 steps): 38 min on 32 vCPUs (AMD EPYC).", "VASP, MS2 single point with band energies (12 atoms, 64 k-points, bands at 122 k-points, spin-polarised): 46 min on 16 vCPUs (Intel Xeon).", "Together these used 45 vCPU-hours."]}}